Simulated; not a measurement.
{"formula": "PdF2", "space_group": "P4_2/mnm", "property": "altermagnetism and spin splitting", "method": {"name": "r²SCAN", "program": "dft", "known_error": "Its classing of a given order agreed with a second analysis for all 137 antiferromagnets in our tests, and r²SCAN overstated the largest splitting by 40% in the one metal that we set against photoemission (Yang et al., arXiv:2405.12575)."}, "notes": ["A mean splitting is over a k-mesh with points where symmetry allows no splitting, which in our tests made it typically 5% too low, and can hide most of a small one.", "The search can miss an order that alternates from cell to cell, which would be no altermagnet. In our tests on 166 altermagnets that such a search had put below all other sorts of order, a missed one cut that lead by over 25% in a quarter of them, and lay below the altermagnet in two.", "The remaining notes are on the crystal's structure and ground state.", "r²SCAN can choose the wrong magnetic order, or give one to a crystal that really has none."], "caution": "The crystal's structure or ground state is in some doubt; see the notes after the results.", "values": {"is_altermagnet": true, "largest_spin_moment_within_a_sphere_μB": 1.33, "wave_type": "d", "mean_splitting_in_the_top_1_eV_of_filled_states_eV": 0.067, "mean_splitting_in_the_bottom_1_eV_of_empty_states_eV": 0.059, "largest_splitting_in_those_filled_states_eV": 0.319, "is_clearly_below_other_sorts_of_order": true, "best_other_order_less_best_altermagnet_meV_per_magnetic_atom": 13}, "structure": {"cell": {"a": 5.018, "c": 3.347}, "sites": [["Pd", "2a", 0, 0, 0], ["F", "4f", 0.3029, 0.3029, 0]], "relaxed_in": "r²SCAN", "starting_structure": "a measured one from the Crystallography Open Database"}, "ground_state": {"method": "r²SCAN", "program": "dft", "energy_above_hull_meV_per_atom": 0, "magnetic_order": "antiferromagnetic"}, "notes_on_the_results": {"notes": ["In the calculated order, spins are parallel out to 3.35 Å, and opposed in all of the Pd–Pd pairs at 3.92 Å and in none at 5.02 Å. The real crystal's pattern can be another.", "It is an altermagnet, of d-wave type. No translation or inversion takes one spin's atoms to the other's, but a fourfold screw rotation does. So the two spins' bands are split, with a sign that changes across two surfaces through Γ. Of the orders that were searched, the best that isn't an altermagnet lies 13 meV per Pd higher. That compares the best order of each sort on the structure and k-points of the search's rougher runs, and so leaves out what each gains by relaxing.", "The splittings leave out spin–orbit coupling, and are between each band and the same band of the other spin at its k-point. The largest splitting found in the top 1 eV of the filled states is 0.32 eV, between −0.39 and −0.07 eV from the valence top, at a point near k = (0.21, 0.21, 0.08). Bands are paired in order of energy, which understates a splitting where they cross. Here k is in the reciprocal axes of the conventional cell.", "The remaining notes are on the crystal's structure and ground state.", "Without a U, the gap in r²SCAN of a compound with moments on an open d shell can be several times too narrow."]}}